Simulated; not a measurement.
{"formula": "FrCrBr3", "space_group": "C2/m", "property": "relaxed structure and formation energy", "method": {"name": "r²SCAN+U+rVV10 (U = 1 eV on Cr)", "program": "dft", "known_error": "On oxides and halides with a U in our tests, it missed measured formation enthalpies by 0.03 eV per atom and volumes by 2% on average."}, "notes": ["DFT took every step of the relaxation. No distortion of lower symmetry was looked for, except any that an order of spins or orbitals brings, so the crystal may be unstable against one.", "The values with spin–orbit coupling rest on a further run, with no atom moved and the spins started along c. All the others leave it out.", "The hull is built from a list of measured and predicted phases of these elements, in the same method. Most of those were relaxed by a learned potential and then loosely by DFT, which in a few left the potential's cell as it was.", "The energies of the metals with a U, and of O₂, F₂ and Cl₂, each have a shift that is fitted to measured formation enthalpies.", "A label such as Cr1 counts that element's sites, in the structure's order.", "The formation energy is relative to bcc Fr (a calculated form, as the solid has never been made), Cr's fitted energy and solid Br₂.", "Nearly all the compounds of Fr from which the hull is built are copies of like elements' compounds, so a missing competing phase is likelier than usual.", "Francium has no stable isotope, so this crystal is radioactive.", "In our tests on five chlorides and bromides, the gap in r²SCAN with a U was up to 1.5 eV too narrow.", "r²SCAN+U+rVV10 can choose the wrong magnetic order, or give one to a crystal that really has none."], "caution": "Some of these results are doubtful; see the notes after them.", "structure": {"cell": {"a": 13.226, "b": 7.576, "c": 6.45, "beta": 92.34}, "sites": [["Fr", "4i", 0.3324, 0, 0.2473], ["Cr", "2a", 0, 0, 0], ["Cr", "2c", 0, 0, 0.5], ["Br", "4i", 0.1647, 0, 0.7183], ["Br", "8j", 0.0793, 0.2404, 0.236]], "relaxed_in": "r²SCAN+U+rVV10 (U = 1 eV on Cr)", "before_relaxation": {"source": "a guess, made by putting other elements into another crystal's structure, with its cell estimated from like compounds, by learned potentials and a fit to DFT's volumes", "space_group": "C2/m", "cell": {"a": 13.354, "b": 7.647, "c": 6.592, "beta": 91.04}, "sites": [["Fr", "4i", 0.3354, 0, 0.2522], ["Cr", "2a", 0, 0, 0], ["Cr", "2c", 0, 0, 0.5], ["Br", "4i", 0.1631, 0, 0.7093], ["Br", "8j", 0.0792, 0.2386, 0.2325]]}}, "values": {"formation_energy_eV_per_atom": -1.434, "energy_above_hull_meV_per_atom": 0, "band_gap_eV": 1.11, "gap_is_direct": true, "least_direct_gap_eV": 1.11, "density_g_per_cm3": 5.29, "volume_Å3_per_atom": 32.29, "magnetic_order": "ferrimagnetic", "kind_of_order_is_decided_in_this_method": true, "net_moment_μB_per_formula_unit": 0.0, "formation_energy_with_spin_orbit_eV_per_atom": -1.431, "band_gap_with_spin_orbit_eV": 1.1, "dimensions_of_bonding": 3, "is_polar": false, "nearest_neighbours_Å": {"Cr–Br": 2.54, "Fr–Br": 3.79}, "neighbours": {"Fr": "12 Br at 3.79 to 4.00 Å [FrBr₁₂ anticuboctahedron]", "Cr1": "6 Br (4 at 2.57 and 2 at 2.89 Å) [CrBr₆ octahedron, uneven bonds, angles 86 to 94°]", "Cr2": "6 Br (2 at 2.54 and 4 at 2.73 Å) [CrBr₆ octahedron, angles 84 to 96°]", "Br1": "2 Cr at 2.54 and 2.89 Å (72° apart) and 4 Fr (2 at 3.79, 1 at 3.83 and 1 at 3.99 Å)", "Br2": "2 Cr at 2.57 and 2.73 Å (75° apart) and 4 Fr at 3.81 to 4.00 Å"}, "shortest_distances_of_other_pairs_Å": {"Cr–Cr": 3.22}, "lowest_mixture_of_other_formulas": [{"formula": "Fr2CrBr4", "space_group": "I4/mmm", "share_of_atoms": 0.7, "formation_energy_eV_per_atom": -1.578, "structure_is_by_analogy": true}, {"formula": "CrBr2", "space_group": "C2/m", "share_of_atoms": 0.3, "formation_energy_eV_per_atom": -0.964, "structure_is_from": "the Materials Project"}], "energy_above_that_mixture_meV_per_atom": -41}, "notes_on_the_results": {"notes": ["Through its 6 Br, each Cr shares faces with 2 Cr. That count leaves out Fr.", "Another structure of this formula, one built by analogy with a form of CsCrBr₃, in space group C2/c, lies 1 meV per atom below the crystal, which counts as a tie, and has nearly the same volume.", "The relaxed crystal is itself among the listed phases, one built by analogy with a form of CsCrCl₃.", "Its opposed Cr moments are equal, as in an antiferromagnet, and it counts as ferrimagnetic only because no symmetry relates their sites.", "Occupations of the d shells' natural orbitals, out of 1 for each spin, with U = 1 eV on Cr: Cr1, majority 0.99 × 3, 0.98, 0.31 and minority 0.18, 0.09, 0.06, 0.04 × 2; Cr2, majority 0.99 × 4, 0.29 and minority 0.17, 0.10, 0.05, 0.04, 0.03.", "The electrons with a U may settle in several states, and this is the lowest that a search found in this cell.", "The band gap is direct, at a point near k = (1, 0, −0.3). Both edges of the gap belong to the spin of the negative moments. The conduction bands are as low at the zone-boundary point k = (1, 0, −0.5), to within 0.01 eV. Here k is in the reciprocal axes of the conventional cell."]}, "run_times": {"relaxation_and_ground_state": ["r²SCAN+U+rVV10 single point, 9 runs (10 atoms, spin-polarised): from 14 s (18 k-points, light settings) to 70 s (30 k-points) on 4 vCPUs (Intel Xeon), summing to 5.0 min.", "r²SCAN+U+rVV10 single point, 11 runs (spin-polarised): from 18 s (20 atoms, 24 k-points, light settings) to 96 s (20 atoms, 72 k-points) on 16 vCPUs (Intel Xeon), summing to 7.5 min.", "r²SCAN+U+rVV10 search for the lowest filling of the orbitals, 2 runs (10 atoms, 9 k-points, spin-polarised, light settings): 11 to 30 s each on 4 vCPUs (Intel Xeon).", "r²SCAN+U+rVV10 relaxation, 3 runs (spin-polarised): from 50 s (10 atoms, 30 k-points, 4 steps) to 5.3 min (10 atoms, 30 k-points, 8 steps) on 16 vCPUs (Intel Xeon), summing to 9.7 min.", "r²SCAN+U+rVV10 single point with band energies, 3 runs (10 atoms, spin-polarised): from 15 s (24 k-points, bands at 19 k-points) to 37 s (144 k-points, bands at 36 k-points) on 16 vCPUs (Intel Xeon), summing to 81 s.", "r²SCAN+U+rVV10+SOC single point with band energies (10 atoms, 24 k-points, bands at 19 k-points): 87 s on 16 vCPUs (Intel Xeon).", "Together these used 5.7 vCPU-hours."]}}